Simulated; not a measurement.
{"formula": "KSrIrH6", "space_group": "F-43m", "property": "band gap", "method": {"name": "HSE06, without phonons or spin–orbit coupling, but for the values that name the coupling", "program": "dft", "known_error": "In our tests on nine compounds of Pd, Pt or Ir without moments, none an oxide, fluoride or chloride, HSE06 missed the measured gap by 0.3 eV on average, either way."}, "notes": ["If this gap lies between the filled and the empty d levels of Ir, excitations within that shell can absorb light far below it.", "The change that spin–orbit coupling makes to the gap is from HSE06 made self-consistent with it."], "structure": {"cell": {"a": 7.741}, "sites": [["K", "4a", 0, 0, 0], ["Sr", "4b", 0.5, 0.5, 0.5], ["Ir", "4c", 0.25, 0.25, 0.25], ["H", "24g", 0.0336, 0.25, 0.25]], "relaxed_in": "r²SCAN", "starting_structure": "a calculated one, made by putting other elements into a structure from the Materials Project or the Crystallography Open Database and relaxing it with the learned potential PET-OMat"}, "values": {"band_gap_eV": 4.58, "gap_type": "indirect, but nearly direct", "valence_top_at": "Γ", "conduction_bottom_at": "X", "least_direct_gap_eV": 4.59, "least_direct_gap_at": "X", "band_gap_with_spin_orbit_eV": 4.18, "gap_type_with_spin_orbit": "indirect", "least_direct_gap_with_spin_orbit_eV": 4.26}, "ground_state": {"method": "r²SCAN", "program": "dft", "energy_above_hull_meV_per_atom": 0, "band_gap_eV": 3.57, "band_gap_with_spin_orbit_eV": 3.21, "magnetic_order": "none"}, "run_times": {"this_property": ["HSE06 single point (9 atoms, 4×4×4 k-mesh): 9 s on 16 vCPUs (Intel Xeon).", "HSE06 single point with band energies (9 atoms, 3×3×3 k-mesh, bands at 1 k-point): 6 s on 16 vCPUs (Intel Xeon).", "HSE06+SOC single point with band energies (9 atoms, 3×3×3 k-mesh, bands at 1 k-point): 38 s on 16 vCPUs (Intel Xeon).", "Together these used 14 vCPU-minutes."]}}